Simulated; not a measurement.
{"formula": "LaNi2", "space_group": "I4_1/amd", "property": "optical response and colour of a metal", "method": {"name": "r²SCAN", "program": "dft", "known_error": "In our tests on 21 metals, its reflectance near 633 nm missed the measured one by 4 percentage points in the median, but by 19 to 28 in copper, TiN and AuAl₂, and in an earlier test by 38 in VN."}, "notes": ["The spectrum is that of independent particles, without local fields or spin–orbit coupling. The free electrons' damping isn't calculated, but taken as 0.1 eV. The transitions between bands are smeared by 0.1 eV, and their lifetimes, which would smooth peaks and dips, are left out.", "A reflectance is a flat surface's at normal incidence, and the colour is that of its mirror reflection in daylight. They and ε are means over polarisations. The film is free-standing and has that mean ε, and the sunlight is AM1.5G. The sphere is far smaller than the wavelength, and a value for a range is a mean over photon energy.", "These are the figures of the magnetic order that is given, and can change much with that order. The plasma energy and colour can be far off if the moments are false. r²SCAN misplaces the f levels of La, so the transitions from or to them are unreliable.", "The lowest plasmon is taken as the first energy at which ε₁ rises through zero with an ε₂ under 2, or under 5 if that zero is sharp. The strongest peak of energy loss can lie far higher. Over 8 eV ε₁ often grazes zero, so the plasmon can be many eV wide, and another zero could have counted. Its energy hasn't been tested against measurement."], "caution": "The crystal's structure or ground state is in some doubt; see the notes after the results.", "structure": {"origin_choice": 2, "cell": {"a": 4.023, "c": 14.104}, "sites": [["La", "4a", 0, 0.75, 0.125], ["Ni", "8e", 0, 0.25, 0.2924]], "relaxed_in": "r²SCAN", "starting_structure": "a calculated one from the Alexandria database"}, "values": {"unscreened_plasma_energy_of_free_electrons_eV": 2.96, "least_unscreened_plasma_energy_over_polarisations_eV": 2.17, "polarisation_of_plasmon_and_onset": "across c", "lowest_plasmon_eV": 9.7, "interband_onset_eV": null, "reflectance_percent": {"450 nm": 55, "550 nm": 59, "633 nm": 58, "650 nm": 58}, "permittivity_at_633_nm": {"ε1": 3.1, "ε2": 29}, "interband_ε2": {"0.5 eV": 40, "0.75 eV": 35, "1 eV": 31, "1.25 eV": 31, "1.5 eV": 27, "2 eV": 29, "3 eV": 18, "5 eV": 5.1}, "colour_CIELAB": {"L*": 81, "a*": -1, "b*": 3, "C*": 3}, "sunlight_absorbed_by_an_opaque_piece_percent": 42, "daylight_through_a_10_nm_film_percent": 17, "width_of_hyperbolic_range_eV": 0.0, "absorption_of_a_small_sphere_in_water_um2_per_um3": {"400 to 700 nm": 12, "700 to 1350 nm": 4.2}, "mean_interband_ε2_from_800_to_2500_nm": 32}, "ground_state": {"method": "r²SCAN", "program": "dft", "energy_above_hull_meV_per_atom": 22, "magnetic_order": "ferromagnetic", "kind_of_order_is_decided_in_this_method": false}, "notes_on_the_results": {"notes": ["The free electrons' plasma energy is 2.96 eV (3.3 across c and 2.2 along c). The plasmon is given for light polarised across c, where the crystal conducts best. That polarisation's ε₁ first rises through zero at 0.68 eV, but with an ε₂ of 33 that is too damped to count as a plasmon. The lowest zero that is sharp, or has little loss, is the plasmon at 9.70 eV.", "For light polarised across c, the ε₂ of the transitions between bands is already over 1 at 0.3 eV, the lowest energy that is looked at, so no onset is given. A clear window, in which it stays under 1 just above the plasmon, is looked for only where the plasmon lies under 5 eV.", "At 633 nm, depending on the polarisation, it reflects 57% across c and 60% along c, a contrast of 3 points.", "The absorption of a small sphere of it in water has no strong, clear peak between 0.5 and 5 eV, but rises to 107 μm² per μm³ by 5 eV. The sphere's plasmon needs ε₁ near −3.5 and a small ε₂.", "From 0.3 eV, the lowest energy that is looked at, to 0.67 eV, ε₁ is negative for one polarisation and positive for another, and that is the widest of several such stretches. But to count as hyperbolic it has to be larger in size than ε₂ in both, and no such range is 0.05 eV wide. Within that stretch it comes nearest at 0.39 eV, where ε is −34 + 59i across c and 28 + 49i along c.", "The remaining notes are on the crystal's structure and ground state.", "The magnetic order is undecided, since the lowest states are too close to rank with confidence. DFT often gives a metal weak moments that the real one lacks, so this one's may not be real."]}, "run_times": {"this_property": ["r²SCAN single point with independent-particle optics (6 atoms, 800 k-points, 400-point k-mesh for the optics, 128 bands, k·p interpolation between the k-points, spin-polarised): 2.7 min on 4 vCPUs (Intel Xeon)."]}}